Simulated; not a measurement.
{"formula": "MoPt3", "space_group": "I4/mmm", "property": "plasma frequency and Fermi velocity", "method": {"name": "r²SCAN", "program": "The DFT code and BoltzTraP2 26.3.1", "known_error": "In our tests on 28 metals, its plasma frequencies missed the measured ones by 13% in the median and were mostly too high, most of all in the magnets Fe and FeSn, at 1.7 and 2.6 times the measured."}, "notes": ["BoltzTraP2 interpolated the bands from 301 irreducible k-points. The sums over the Fermi surface are at 300 K, without spin–orbit coupling. The plasma frequency is Drude's, unscreened. All electrons are taken to have one mean free path λ, which isn't calculated. Correlations that make electrons heavier are left out.", "These are the figures of the magnetic order that is given, and can change much with that order."], "caution": "The crystal's structure or ground state is in some doubt; see the notes after the results.", "structure": {"cell": {"a": 3.891, "c": 8.02}, "sites": [["Mo", "2a", 0, 0, 0], ["Pt", "2b", 0, 0, 0.5], ["Pt", "4d", 0, 0.5, 0.25]], "relaxed_in": "r²SCAN", "starting_structure": "a calculated one from the Alexandria database"}, "values": {"plasma_frequency_eV": 5.52, "rms_fermi_velocity_1e5_m_per_s": 5.21, "resistivity_times_mean_free_path_1e-16_ohm_m2": 8.75, "lowest_plasma_frequency_eV": 3.99, "highest_plasma_frequency_eV": 6.14, "resistivity_times_mean_free_path_along_best_axis_1e-16_ohm_m2": 7.2, "resistivity_times_mean_free_path_along_worst_axis_1e-16_ohm_m2": 15.3, "spin_polarisation_of_current_percent": 15}, "ground_state": {"method": "r²SCAN", "program": "dft", "energy_above_hull_meV_per_atom": 34, "magnetic_order": "ferromagnetic"}, "notes_on_the_results": {"notes": ["The plasma frequency is 6.14 eV in the ab plane and 3.99 along c, with a root mean square of 5.52.", "The resistivity times λ is 7.20 × 10⁻¹⁶ Ω m² in the ab plane and 15.3 along c, with a harmonic mean of 8.75.", "The mean plasma frequency is 4.18 eV for the majority spin and 3.60 eV for the minority spin, which add in squares. In these sums the two spins have 0.33 and 0.32 states per eV and atom, with root-mean-square velocities of 5.55 and 4.83 × 10⁵ m/s. With one relaxation time, the current's spin polarisation is 15%, in favour of the majority spin.", "The remaining notes are on the crystal's structure and ground state.", "Another structure of this formula, one built by analogy with a form of MoNi₃, in space group Pmmn, lies 16 meV per atom below the crystal.", "DFT often gives a metal weak moments that the real one lacks, so this one's may not be real."]}, "run_times": {"this_property": ["r²SCAN single point with band energies, 3 runs (4 atoms, 3,456 k-points, spin-polarised): from 10 s (bands at 301 k-points) to 21 s (bands at 320 k-points) on 16 vCPUs (Intel Xeon), summing to 44 s.", "BoltzTraP2, band interpolation and Boltzmann transport, 2 runs (4 atoms): 14 s (9 bands, 301 irreducible k-points) and 16 s (10 bands, 114 irreducible k-points) on 4 vCPUs (AMD EPYC).", "Together these used 14 vCPU-minutes."]}}